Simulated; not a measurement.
{"property": "formation energy and charge levels of a defect in a 2D semiconductor or insulator", "host": "monolayer HfS₂ (1T)", "formula": "HfS2", "defect": "Pt on a site of Hf", "symbol": "Pt_Hf", "series": ["Atoms on a site of Hf, in monolayer HfS₂, with what is put in changing", "Monolayers with Pt on the site of a cation, with the host changing"], "method": "Plane-wave PAW DFT in our DFT code, on a free-standing monolayer that repeats only in its plane, with no symmetry and no vibrations. r²SCAN+rVV10 made 68 rough relaxations in a cell of 36 sites at one k-point, from different sites, remade bonds, random moves and net spins, and from the lowest neutral shapes among 120 relaxations in a learned potential. The search had no starts from the learned potential PET-MAD. In 3,051 other cases its starts gave a neutral form over 0.1 eV (4% of a typical gap) below the other first starts' in 1.0%, and such a form of another defect in 2.4%. That test covered only neutral states. r²SCAN+rVV10 relaxed the lowest few at each charge in the main cell of 108 sites at Γ, and HSE06, which has no dispersion here, relaxed the lowest few of those, and each charge's shape at the next. r²SCAN+rVV10 also tried HSE06's lowest. rev-vdW-DF2 relaxed only r²SCAN+rVV10's lowest, or failing that HSE06's. Each of these three functionals has its own lattice, which is held. Forces were brought under 0.025 eV/Å. The charges from −2 to +2 were tried. The screened hybrid is a single point on HSE06's structure. It is r²SCAN with a share of exact exchange that follows the sheet's calculated screening, from 10% at short range to 100% at long range. Spin–orbit coupling is only in the values that name it, which are single points with any moment along the normal. Each listed charge's lowest state in the main cell was tested by our DFT code's search for lower electronic states. A charged cell is corrected to a lone defect by our own form of the dielectric-slab correction (after Komsa and others, Phys. Rev. X 4, 031044), with r²SCAN+rVV10's static polarisabilities and the far atoms' potentials.", "lab_check_and_known_error": "This kind missed its lab check for levels, sites and ionisation energies, and passed it for the type of doping. The levels were measured by tunnelling in Mo and W dichalcogenides on substrates, while these sheets are free, and are themselves uncertain by 0.1 to 0.35 eV. With spin–orbit shifts added, HSE06's one-electron levels missed 21 measured depths by 0.30 eV on average (14% of the gap, against a mark of 10%), mostly by being shallower, and ordered 87% of clearly different pairs rightly. Its charge transition levels missed 12 by 0.29 eV (15%), the screened hybrid's by 0.27 (14%), and both ordered only 55% rightly. HSE06 had the measured type of doping in 24 of 26 cases, and the site, shape or spin in 10 of 14, some of them measured on thicker crystals, and two hosts' ionisation energies missed by 3% on average. Before doubtful measurements were set aside those were 25 of 29, 10 of 15 and, for three hosts, 6%. No formation energy was checked against a measurement. In r²SCAN+rVV10, and mostly in Mo and W dichalcogenides, a cell about twice as large moved formation energies and levels by 0.02 eV on average (under 1% of the mean energy or gap), though a shallow carrier's can move by 0.2. In that functional VASP repeated 49 formation energies to 0.02 eV on average (0.7% of their mean size), and 99 levels to under 0.01 eV (0.3% of the gap). In 59 cases from across this kind, a search with three times the starts found an HSE06 state that was over 0.1 eV lower (4% of a typical gap) at 10 of 195 charges, by up to 0.85 eV, though at none in a Mo or W dichalcogenide.", "definitions": "A defect counts as named while its guests stay near their sites and no other atom leaves its own by most of a bond. Other defects of the same atoms, such as swaps, weren't searched in full. Charge transition levels are thermodynamic, between the lowest shapes and spins found at each charge, and include the weakly screened energy of charging a sheet in vacuum. Of the band gaps, only the screened hybrid's and G₀W₀'s have that energy too, so a level just beyond another method's edge (a negative depth) can be inside a free sheet's gap. The screened hybrid's depths can be a few tenths of an eV too large, as its gap is mostly wider than G₀W₀'s and lacks spin–orbit coupling. A substrate or a dielectric would narrow the gap, and make donors and acceptors shallower. A carrier spreads over the cell if its mean weight on the outer half of the atoms is over 60% of that on all. A charge that is only such a carrier isn't counted, and a method that doesn't hold a charge has no value for its levels. A defect that is positive at mid-gap acts as a donor, and one that is negative as an acceptor, while a neutral one may still be a deep trap. There two charges are given where a level lies within 0.1 eV, and a neutral defect's spread carrier counts as given up. The screening length is 2π times the in-plane polarisability. One-electron levels are Kohn–Sham eigenvalues above that method's valence band, aligned by the far atoms with no charge correction. They're among the ten bands on either side of the last filled one, less those that spread over the cell. Without spin or spin–orbit coupling each holds two electrons. HSE06's solid reservoirs have r²SCAN+rVV10's cells, which are scaled to its own minimum unless they hold layers, chains or molecules. In a limit that is rich in one of the host's elements, the monolayer sets the other's, and no further compound is considered. A method in which the monolayer is unstable against its elements has no such limits. Heights count from the bent sheet, and nearest atoms are in Å from the defect's middle, with z along the normal. Moments are Hirshfeld's. A small v is a vacancy.", "notes": ["HSE06 suits metals poorly, so its formation energies that rest on metallic Pt are less sure, though the levels don't rest on that. In HSE06, r²SCAN+rVV10 and rev-vdW-DF2 that metal has a cohesion of about 4.9, 6.1 and 5.9 eV an atom.", "At the charge +1, HSE06 didn't hold a further hole at the defect.", "In the screened hybrid the charge +2 isn't listed as stable, since it's the lowest only at Fermi levels where the perfect sheet itself traps carriers, or within 0.05 eV of those.", "In HSE06 the charge -1 is stable over less than 0.15 eV, which is within the method's error.", "In HSE06 the charge -2 is stable over less than 0.15 eV, which is within the method's error."], "host_values": {"lattice_constants_Å": {"HSE06": [3.649], "r²SCAN+rVV10": [3.633], "rev-vdW-DF2": [3.629]}, "bonds_in_HSE06_Å": {"Hf–S": [2.55]}, "band_gap_eV": {"HSE06": 2.18, "screened hybrid": 3.05, "r²SCAN+rVV10": 1.63, "rev-vdW-DF2": 1.22, "r²SCAN+rVV10 with spin–orbit coupling": 1.56, "G₀W₀ from r²SCAN, on HSE06's structure": 3.04}, "valence_band_from_the_vacuum_eV": {"HSE06": -7.06, "screened hybrid": -7.5, "r²SCAN+rVV10": -6.71, "rev-vdW-DF2": -6.52, "r²SCAN+rVV10 with spin–orbit coupling": -6.64}, "static_screening_length_in_r²SCAN+rVV10_Å": 101.8, "carriers_trapped_by_the_perfect_sheet": {"about": "In the same cells and methods, the sheet with no defect was searched for a pair of holes or of electrons that traps itself, from joined atoms and broken bonds, and in HSE06 for a single carrier, from a few distortions. A positive depth means that they are lower trapped than in the band, and a negative one that the state is metastable. No barrier to trapping was calculated, and none of this was checked against a measurement.", "states": [{"carriers": "two holes", "structure_in_HSE06": "Of the host's atoms, these have drawn together: S–S from 3.65 to 2.09 Å. Of the host's atoms, these have drawn apart: Hf–S from 2.55 to 3.66 Å (×2). The sheet bends by 0.2 Å across the cell.", "transition": "(+2/0)", "above_the_valence_band_eV": {"HSE06": -0.27, "screened hybrid": 0.06, "r²SCAN+rVV10": -0.7}}]}, "formation_energy_eV_per_formula_unit": {"HSE06": -5.32, "r²SCAN+rVV10": -5.21, "rev-vdW-DF2": -4.72}}, "formation_energy_when_neutral_eV": {"from fcc Pt and hcp Hf": {"HSE06": 4.66, "r²SCAN+rVV10": 4.91, "rev-vdW-DF2": 4.45}, "on the two limits": "They are lower bounds, since a guest's own compounds with the host's elements may form first, which can raise them by several eV.", "Hf-rich, with Pt from fcc Pt": {"HSE06": 4.66, "r²SCAN+rVV10": 4.91, "rev-vdW-DF2": 4.45}, "S-rich, with Pt from fcc Pt": {"HSE06": -0.66, "r²SCAN+rVV10": -0.3, "rev-vdW-DF2": -0.27}}, "charge_with_the_Fermi_level_at_mid_gap": {"HSE06": "0", "screened hybrid": "0", "r²SCAN+rVV10": "0", "rev-vdW-DF2": "0"}, "charges_stable_within_the_gap": {"HSE06": [0, -1, -2], "screened hybrid": [0, -1, -2]}, "charge_transition_levels": [{"transition": "(+2/0)", "caution": "Some of these results are doubtful; see the notes after them.", "from_the_vacuum_eV": {"HSE06": -7.32, "screened hybrid": -7.42, "r²SCAN+rVV10": -7.4, "rev-vdW-DF2": -7.31, "r²SCAN+rVV10 with spin–orbit coupling": -7.4}, "above_the_valence_band_eV": {"HSE06": -0.26, "screened hybrid": 0.08, "r²SCAN+rVV10": -0.69, "rev-vdW-DF2": -0.79, "r²SCAN+rVV10 with spin–orbit coupling": -0.76}, "below_the_conduction_band_eV": {"HSE06": 2.44, "screened hybrid": 2.98, "r²SCAN+rVV10": 2.32, "rev-vdW-DF2": 2.01, "r²SCAN+rVV10 with spin–orbit coupling": 2.32}, "notes_on_the_results": {"caution": ["In HSE06 and the screened hybrid the perfect sheet's own level for trapped holes is deeper than this one or within 0.2 eV of it, so in this step the defect holds them little better, if at all. At the charge +2 the carrier is lower when spread over the cell in r²SCAN+rVV10, where a higher state that holds it is counted."]}}, {"transition": "(0/-1)", "from_the_vacuum_eV": {"HSE06": -4.98, "screened hybrid": -5.05, "r²SCAN+rVV10": -4.99, "rev-vdW-DF2": -5.06, "r²SCAN+rVV10 with spin–orbit coupling": -4.96}, "above_the_valence_band_eV": {"HSE06": 2.08, "screened hybrid": 2.44, "r²SCAN+rVV10": 1.72, "rev-vdW-DF2": 1.46, "r²SCAN+rVV10 with spin–orbit coupling": 1.68}, "below_the_conduction_band_eV": {"HSE06": 0.1, "screened hybrid": 0.61, "r²SCAN+rVV10": -0.09, "rev-vdW-DF2": -0.24, "r²SCAN+rVV10 with spin–orbit coupling": -0.12}}, {"transition": "(-1/-2)", "from_the_vacuum_eV": {"HSE06": -4.89, "screened hybrid": -4.87, "r²SCAN+rVV10": -4.77, "rev-vdW-DF2": -4.92, "r²SCAN+rVV10 with spin–orbit coupling": -4.73}, "above_the_valence_band_eV": {"HSE06": 2.17, "screened hybrid": 2.62, "r²SCAN+rVV10": 1.93, "rev-vdW-DF2": 1.6, "r²SCAN+rVV10 with spin–orbit coupling": 1.91}, "below_the_conduction_band_eV": {"HSE06": 0.01, "screened hybrid": 0.43, "r²SCAN+rVV10": -0.31, "rev-vdW-DF2": -0.38, "r²SCAN+rVV10 with spin–orbit coupling": -0.35}}], "agreement_of_the_methods": "HSE06, r²SCAN+rVV10 and rev-vdW-DF2 agree on the sign of the formation energy from the elements, and span 0.46 eV, or 9% of the largest. HSE06, screened hybrid, r²SCAN+rVV10 and rev-vdW-DF2 agree on its charge at mid-gap. From the vacuum, the 4 functionals' (+2/0) levels span 0.11 eV, or 5% of HSE06's gap. From the vacuum, the 4 functionals' (0/-1) levels span 0.08 eV, or 4% of HSE06's gap. From the vacuum, the 4 functionals' (-1/-2) levels span 0.15 eV, or 7% of HSE06's gap.", "states": [{"charge": 2, "method": "HSE06", "net_spin_μB": 0, "structure": "One Pt lies on a site of Hf, with 6 S at 2.38 (×2), 2.40 (×3) and 2.42 Å and 2 Hf at 3.60 Å. Of the host's atoms, these have drawn together: S–S from 3.65 to 2.05 Å. Of the host's atoms, these have drawn apart: Hf–S from 2.55 to 3.72 Å (×2).", "Bader_charges_e": ["Pt +0.47"], "one_electron_levels_in_the_gap_eV": {"HSE06": ["1.98: empty, 60% on S, 24% on Hf, 16% on Pt"], "r²SCAN+rVV10 with spin–orbit coupling": ["1.26 (×2): empty"]}, "charge_correction_eV": 1.88, "nearest_atoms": ["Pt 0.00 0.00 -0.08", "S -1.60 -0.26 1.66", "S -0.58 1.52 1.66", "S 1.66 1.01 -1.48", "S 1.72 -0.99 1.29", "S -0.05 -1.95 -1.48", "S -1.77 1.02 -1.37", "Hf 3.60 0.01 -0.12", "Hf 1.79 -3.12 -0.12", "Hf -2.02 3.21 -0.06", "Hf -3.79 0.14 -0.06", "Hf 2.02 3.26 -0.34", "Hf -1.82 -3.39 -0.34"], "next_states_found": [{"higher_by_eV": {"HSE06": 0.21}, "net_spin_μB": 0, "structure": "One Pt lies 0.07 Å along the normal and 0.11 Å sideways from a site of Hf, with 5 S at 2.31 and 2.38 (×4) Å and 5 Hf at 3.60, 3.62, 3.65 (×2) and 3.70 Å. From it, that site's other neighbours are 1 S at 3.45 Å. Of the host's atoms, these have drawn together: S–S from 3.65 to 2.09 Å. Of the host's atoms, these have drawn apart: Hf–S from 2.55 to 3.67 Å. The sheet bends by 0.2 Å across the cell."}]}, {"charge": 0, "method": "HSE06", "net_spin_μB": 0, "structure": "One Pt lies on a site of Hf, with 6 S at 2.42 Å and 6 Hf at 3.61 Å.", "Bader_charges_e": ["Pt +0.53"], "one_electron_levels_in_the_gap_eV": {"HSE06": [], "r²SCAN+rVV10 with spin–orbit coupling": []}, "nearest_atoms": ["Pt 0.00 0.00 0.00", "S -1.71 0.99 -1.40", "S 0.00 1.98 1.40", "S 1.71 0.99 -1.39", "S 1.71 -0.99 1.40", "S -1.71 -0.99 1.40", "S 0.00 -1.98 -1.39", "Hf 3.61 0.00 0.00", "Hf 1.80 -3.13 0.00", "Hf -1.81 3.13 0.00", "Hf 1.80 3.13 0.00", "Hf -1.81 -3.13 0.00", "Hf -3.61 0.00 0.00"]}, {"charge": -1, "method": "HSE06", "net_spin_μB": 1, "structure": "One Pt lies on a site of Hf, with 6 S at 2.42 (×4) and 2.73 (×2) Å and 6 Hf at 3.54 (×2) and 3.58 (×4) Å. The sheet bends by 0.1 Å across the cell.", "largest_moments_μB": ["Pt 0.45", "S 0.18", "S 0.18"], "Bader_charges_e": ["Pt +0.43"], "one_electron_levels_in_the_gap_eV": {"HSE06": ["0.95: up, filled, 61% on S, 30% on Pt, 10% on Hf"], "r²SCAN+rVV10 with spin–orbit coupling": ["1.02: filled"]}, "charge_correction_eV": 0.48, "nearest_atoms": ["Pt 0.00 0.00 0.00", "S -0.06 2.00 1.36", "S 1.76 0.96 -1.36", "S 0.05 -2.00 -1.36", "S -1.76 -0.95 1.36", "S -1.89 1.09 -1.62", "S 1.89 -1.09 1.64", "Hf -1.78 -3.06 0.00", "Hf 1.77 3.07 0.00", "Hf 1.81 -3.07 0.16", "Hf 3.57 -0.03 0.16", "Hf -1.82 3.08 -0.15", "Hf -3.58 0.04 -0.15"]}, {"charge": -2, "method": "HSE06", "net_spin_μB": 0, "structure": "One Pt lies on a site of Hf, with 4 S at 2.39 Å and 6 Hf at 3.46 (×2), 3.56 (×2) and 3.60 (×2) Å. From it, that site's other neighbours are 2 S at 3.23 and 3.25 Å. The sheet bends by 0.4 Å across the cell.", "Bader_charges_e": ["Pt +0.24"], "one_electron_levels_in_the_gap_eV": {"HSE06": ["0.74: filled, 55% on S, 38% on Pt, 6% on Hf"], "r²SCAN+rVV10 with spin–orbit coupling": ["0.10 (×2): filled", "0.88 (×2): filled"]}, "charge_correction_eV": 1.92, "nearest_atoms": ["Pt 0.00 0.00 0.00", "S -1.85 -0.85 1.26", "S -0.18 2.02 1.26", "S 1.83 0.87 -1.27", "S 0.16 -2.02 -1.27", "S 2.19 -1.27 2.01", "S -2.22 1.28 -2.00", "Hf 1.71 3.00 0.00", "Hf -1.74 -2.98 0.00", "Hf 3.54 -0.07 0.40", "Hf 1.83 -3.03 0.39", "Hf -3.58 0.08 -0.40", "Hf -1.86 3.05 -0.39"]}], "lowest_neutral_shapes_of_the_search": [{"method": "r²SCAN+rVV10, roughly, in the small cell", "above_the_lowest_eV": 0.0, "net_spin_μB": 0, "structure": "One Pt lies on a site of Hf, with 6 S at 2.43 Å and 6 Hf at 3.59 (×2) and 3.61 (×4) Å."}, {"method": "r²SCAN+rVV10, roughly, in the small cell", "above_the_lowest_eV": 1.97, "net_spin_μB": 0, "structure": "One S lies 0.38 Å outwards and 0.97 Å sideways from a site of S, with 1 S at 2.13 Å and 2 Hf at 2.49 and 2.69 Å. One Pt lies 0.05 Å along the normal and 0.12 Å sideways from a site of Hf, with 4 S at 2.38 (×2), 2.41 and 2.43 Å and 6 Hf at 3.37, 3.46, 3.49, 3.62 (×2) and 3.70 Å. From it, that site's other neighbours are 1 S at 3.00 Å. Those two sites are 2.55 Å apart. Of the host's atoms, these have drawn apart: Hf–S from 2.54 to 3.46 Å."}], "run_times": ["r²SCAN+rVV10 single point in our DFT code (36 atoms): 14 s on 4 vCPUs (AMD EPYC).", "r²SCAN+rVV10 rough relaxations of the search, up to eight in turn, in our DFT code, 16 runs (36 atoms): 21 to 712 s each on 4 vCPUs (AMD EPYC, AMD EPYC 9755).", "relaxations with a learned potential, and not DFT (36 atoms): 7 s on one shared H100.", "r²SCAN+rVV10 single point in our DFT code, 6 runs (108 atoms): 45 to 212 s each on 16 vCPUs (AMD EPYC, AMD EPYC 9755).", "r²SCAN+rVV10 relaxation in our DFT code, 10 runs (108 atoms): 196 to 613 s each on 16 vCPUs (AMD EPYC 9755).", "HSE06 single point in our DFT code (108 atoms): 17 s on one H200.", "HSE06 relaxation in our DFT code, 11 runs (108 atoms): 12 to 33 s each on one H100.", "HSE06 search for a lower electronic state in our DFT code, 4 runs (108 atoms): 33 to 52 s each on one H100.", "r²SCAN+rVV10 search for a lower electronic state in our DFT code, 4 runs (108 atoms): 464 to 655 s each on 16 vCPUs (AMD EPYC 9755, Intel Xeon 6975P-C).", "screened hybrid single point in our DFT code (108 atoms): 819 s on 16 vCPUs (AMD EPYC).", "screened hybrid single point with a search for a lower electronic state in our DFT code, 4 runs (108 atoms): 72 to 154 s each on one H100.", "rev-vdW-DF2 single point in our DFT code (108 atoms): 30 s on 16 vCPUs (AMD EPYC).", "rev-vdW-DF2 relaxation with a search for a lower electronic state in our DFT code, 4 runs (108 atoms): 81 to 339 s each on 16 vCPUs (AMD EPYC 9755, Intel Xeon 6975P-C, Intel Xeon Platinum 8375C).", "r²SCAN+rVV10 spin–orbit single point in our DFT code (108 atoms): 107 s on 32 vCPUs (AMD EPYC).", "r²SCAN+rVV10 spin–orbit single point with a search for a lower electronic state in our DFT code, 4 runs (108 atoms): 27 to 49 s each on one H100."]}